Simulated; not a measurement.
{"formula": "C7H6AgF3N4O3S", "space_group": "P2_1", "property": "surface energy and band edges", "of": {"face": "(1 2 0)", "terminations": ["2 O (out of Ag2C10O2N5HF5), with O3S (out of C2O3N2H5S) at 0.56 Å and S at 1.08 Å beneath it as cut", "H, with C2N2H5 (out of C2O3N2H5S) at 0.44 Å, Ag2C10N5HF5 (out of Ag2C10O2N5HF5) at 1.10 Å and C2NH2 at 1.73 Å beneath it as cut"]}, "method": {"name": "r²SCAN+rVV10 on a slab", "program": "dft"}, "notes": ["The cut isn't flat, but goes round some atoms.", "The slab's two sides differ, so its energy and stress are their means, and any pair of numbers is in the order of the terminations.", "The slab is bare and stoichiometric. A learned potential (PET-OMat) chose its cut.", "The remaining notes are on the crystal's structure and ground state.", "r²SCAN+rVV10 puts Cu's and Ag's filled d levels too high, so such a compound's gap is typically 0.6 to 1.1 eV too narrow, and can close."], "caution": "Some of these results are doubtful; see the notes after them.", "values": {"mean_surface_energy_J_per_m2": null, "ionisation_energy_eV": null, "electron_affinity_eV": null}, "structure": {"cell": {"a": 8.517, "b": 6.419, "c": 9.996, "beta": 90.56}, "sites": [["Ag", "2a", -0.0119, -0.0185, 0.2642], ["C", "2a", 0.0569, 0.4678, 0.1666], ["C", "2a", 0.0773, 0.4719, 0.4232], ["C", "2a", 0.0051, 0.9586, 0.6993], ["C", "2a", 0.0274, 0.964, 0.9549], ["C", "2a", 0.2123, 0.492, 0.1292], ["C", "2a", 0.162, -0.052, 0.6628], ["C", "2a", 0.4672, 0.3191, 0.7107], ["O", "2a", 0.2904, -0.0235, 0.1681], ["O", "2a", 0.4599, 0.669, 0.8397], ["O", "2a", 0.391, 0.1542, 0.3678], ["N", "2a", 0.0696, 0.4838, 0.9421], ["N", "2a", 0.022, 0.9731, 0.4746], ["N", "2a", 0.2151, 0.4998, -0.0046], ["N", "2a", 0.1668, -0.0436, 0.5288], ["H", "2a", 0.2023, 0.478, 0.4409], ["H", "2a", 0.1518, 0.949, 0.9735], ["H", "2a", 0.3084, 0.538, 0.9369], ["H", "2a", 0.3188, 0.5036, 0.1874], ["H", "2a", 0.268, -0.066, 0.7221], ["H", "2a", 0.2615, -0.0086, 0.4708], ["S", "2a", 0.4259, 0.0567, 0.2401], ["F", "2a", 0.3371, 0.3667, 0.641], ["F", "2a", 0.4437, 0.6954, 0.3653], ["F", "2a", 0.4249, 0.2109, 0.8194]], "relaxed_in": "r²SCAN+rVV10", "starting_structure": "a measured one from the Crystallography Open Database", "slab": {"atoms": 300, "thickness_A": 18.0, "surface_cell": {"a": 10.0, "b": 18.2, "gamma": 89.5}}}, "ground_state": {"method": "r²SCAN+rVV10", "program": "dft", "energy_above_hull_meV_per_atom": 297, "magnetic_order": "none"}, "notes_on_the_results": {"notes": ["As cut, the slab has an electric field inside, from a polar cut or from charge that passes between its sides, and it wasn't relaxed. Another termination of this face needn't have one. Such a field tilts a slab's levels, and makes its energy depend on its thickness. So its figures are unreliable, and none is given as a value.", "The cut breaks only long contacts and hydrogen bonds, 0.5 Ag–O (2.76 Å) and 1.1 H···O (1.83 to 1.84 Å) per nm², for the two new faces together.", "The remaining notes are on the crystal's structure and ground state.", "The crystal's relaxation moved far from the starting structure.", "Its volume ends 7% smaller than in the measured structure from which it began. The calculation leaves out thermal and zero-point expansion."], "on_the_method": {"known_error": "None applies, since it gives no value."}}, "run_times": {"this_property": ["The learned potential PET-OMat, first guess at the structure, which DFT may not use (50 atoms): 35 s on 4 vCPUs (AMD EPYC).", "The learned potential PET-OMat, screening and relaxations of candidate slabs, 8 runs: from 10 s (at most 128 atoms) to 23 min (at most 200 atoms, 8 faces) on 16 vCPUs, summing to 69 min.", "r²SCAN+rVV10 single point, 17 runs: from 12 s (50 atoms, 32 k-points) to 14 min (300 atoms, 18 k-points, cell with vacuum) on 16 vCPUs, summing to 34 min.", "r²SCAN+rVV10 relaxation in a fixed cell, 4 runs (6 k-points, cell with vacuum): from 1.7 min (100 atoms, 15 steps) to 2.4 min (150 atoms, 17 steps) on 16 vCPUs (AMD EPYC), summing to 8.1 min.", "r²SCAN+rVV10 single point with band energies, 4 runs: from 9 s (50 atoms, 12 k-points, bands at 1 k-point) to 2.0 min (150 atoms, 12 k-points, bands at 14 k-points, cell with vacuum) on 16 vCPUs (AMD EPYC), summing to 4.2 min.", "HSE06 single point with band energies (50 atoms, 12 k-points, bands at 3 k-points): 38 s on 16 vCPUs (AMD EPYC).", "HSE06 single point, 2 runs (100 atoms, cell with vacuum): 31 s (2 k-points) and 80 s (4 k-points) on 16 vCPUs (AMD EPYC).", "Together these used 31 vCPU-hours.", "These runs were for 6 cuts of its faces together."]}}